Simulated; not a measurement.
{"formula": "LaMnO4", "space_group": "I4_1/amd", "property": "effective masses", "method": {"name": "r²SCAN+U without spin–orbit coupling or phonons, as the bare bands' conductivity masses, averaged over each edge's carriers at 300 K", "program": "The DFT code and BoltzTraP2 26.3.1"}, "notes": ["A carrier's mass is the harmonic mean over directions.", "The distance to the next band is the least at one k-point, among the states within 0.1 eV of the edge.", "The moments are held in their order, which a real crystal may have lost at 300 K. Another order, even of nearly the same energy, can halve or double a heavy mass.", "These masses can depend strongly on the U, and with the same U two codes differed by a quarter in one of our tests. Real carriers in such a crystal may hop as small polarons, which are left out.", "Coordinates of k are in the reciprocal axes of the conventional cell.", "The remaining notes are on the crystal's structure and ground state.", "In our tests on oxides, the gap in r²SCAN with a U missed measured ones by 0.5 eV on average, and was about as often too wide as too narrow.", "r²SCAN+U can choose the wrong magnetic order, or give one to a crystal that really has none."], "caution": "Some of these results are doubtful; see the notes after them.", "structure": {"origin_choice": 2, "cell": {"a": 7.43, "c": 6.487}, "sites": [["La", "4a", 0, 0.75, 0.125], ["Mn", "4b", 0, 0.25, 0.375], ["O", "16h", 0, 0.0747, 0.2089]], "relaxed_in": "r²SCAN+U (U = 1.7 eV on Mn)", "starting_structure": "a guess, made by putting other elements into another crystal's structure, and relaxing or resizing it with learned potentials"}, "values": {"electron_mass_mₑ": 5.9, "electron_masses_by_direction_mₑ": {"in the ab plane": 12, "along c": 3.0}, "electron_density_of_states_mass_mₑ": 8.6, "effective_density_of_conduction_states_at_300_K_per_cm3": 6.4e+20, "conduction_bottom_at": "near k = (0, 0, 0.59)", "distance_to_the_next_conduction_band_of_its_spin_eV": 0.36, "hole_mass_mₑ": 2.4, "hole_masses_by_direction_mₑ": {"in the ab plane": 9.4, "along c": 0.94}, "hole_density_of_states_mass_mₑ": 5.4, "effective_density_of_valence_states_at_300_K_per_cm3": 3.2e+20, "valence_top_at": "zone-boundary point k = (0.5, 0.5, 0.5)", "distance_to_the_next_valence_band_of_its_spin_eV": 0.16}, "ground_state": {"method": "r²SCAN+U", "program": "dft", "energy_above_hull_meV_per_atom": 77, "magnetic_order": "antiferromagnetic"}, "notes_on_the_results": {"notes": ["The gap of these bands, 1.72 eV, is well under HSE06's, 3.10, but HSE06 can overstate the gaps of such compounds, so either may be the nearer.", "The remaining notes are on the crystal's structure and ground state.", "Another structure of this formula, one built by analogy with a form of LaCrO₄, in space group P2_1/c, lies 16 meV per atom below the crystal."], "on_the_method": {"known_error": "We have no test on magnets or on bands as narrow as its electrons', whose masses depend strongly on the functional and the U, and whose real carriers often hop as small polarons."}}, "run_times": {"this_property": ["r²SCAN+U single point with band energies, 5 runs (12 atoms, 6×6×6 k-mesh, spin-polarised): from 12 s (bands at 40 k-points) to 43 s (bands at 320 k-points) on 16 vCPUs (AMD EPYC), summing to 2.5 min.", "r²SCAN+U single point with band energies (12 atoms, 6×6×6 k-mesh, bands at 1 k-point, spin-polarised): 28 s on 4 vCPUs (AMD EPYC).", "BoltzTraP2, band interpolation and Boltzmann transport (12 atoms, 8 bands, 336 irreducible k-points): 7 s on 4 vCPUs (AMD EPYC).", "Together these used 42 vCPU-minutes."]}}